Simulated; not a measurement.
{"formula": "La4Pb3", "space_group": "I-43d", "property": "optical response and colour of a metal", "method": {"name": "r²SCAN", "program": "dft", "known_error": "In our tests on 21 metals, its reflectance near 633 nm missed the measured one by 4 percentage points in the median, but by 19 to 28 in copper, TiN and AuAl₂, and in an earlier test by 38 in VN."}, "notes": ["The spectrum is that of independent particles, without local fields or spin–orbit coupling. The free electrons' damping isn't calculated, but taken as 0.1 eV. The transitions between bands are smeared by 0.1 eV, and their lifetimes, which would smooth peaks and dips, are left out.", "A reflectance is a flat surface's at normal incidence, and the colour is that of its mirror reflection in daylight. They and ε are means over polarisations. The film is free-standing and has that mean ε, and the sunlight is AM1.5G. The sphere is far smaller than the wavelength, and a value for a range is a mean over photon energy.", "r²SCAN misplaces the f levels of La, so the transitions from or to them are unreliable."], "caution": "Some of these results are doubtful; see the notes after them.", "values": {"unscreened_plasma_energy_of_free_electrons_eV": null, "lowest_plasmon_eV": null, "interband_onset_eV": null, "reflectance_percent": {"450 nm": 44, "550 nm": 45, "633 nm": 46, "650 nm": 46}, "permittivity_at_633_nm": {"ε1": 6.9, "ε2": 17}, "interband_ε2": {"0.5 eV": 22, "0.75 eV": 35, "1 eV": 29, "1.25 eV": 20, "1.5 eV": 17, "2 eV": 17, "3 eV": 13, "5 eV": 10}, "colour_CIELAB": {"L*": 73, "a*": 2, "b*": 2, "C*": 3}, "sunlight_absorbed_by_an_opaque_piece_percent": 52, "daylight_through_a_10_nm_film_percent": 29, "absorption_of_a_small_sphere_in_water_um2_per_um3": {"400 to 700 nm": 15, "700 to 1350 nm": 5.6}, "mean_interband_ε2_from_800_to_2500_nm": 26}, "structure": {"cell": {"a": 9.932}, "sites": [["La", "16c", 0.068, 0.068, 0.068], ["Pb", "12a", 0.375, 0, 0.25]], "relaxed_in": "r²SCAN", "starting_structure": "a measured one from the Crystallography Open Database"}, "ground_state": {"method": "r²SCAN", "program": "dft", "energy_above_hull_meV_per_atom": 0, "magnetic_order": "none"}, "notes_on_the_results": {"notes": ["In this method it is a semimetal, whose few free carriers depend on how the Fermi level is smeared. Their plasma energy comes out about 0.6 eV, which is too rough to count as a value, and the plasmon gets none either.", "Up to 8 eV, the mean ε₂ of the transitions between bands has a local peak of 36 at 0.8 eV. It is already over 1 at 0.3 eV, the lowest energy that is looked at, so no onset is given.", "The absorption of a small sphere of it in water has no strong, clear peak between 0.5 and 5 eV, but rises to 51 μm² per μm³ by 5 eV. The sphere's plasmon needs ε₁ near −3.5 and a small ε₂.", "The remaining notes are on the crystal's structure and ground state.", "Spin–orbit coupling takes the ground state's density of states at the Fermi level from 0.05 to 0.00 per eV per atom."]}, "run_times": {"this_property": ["r²SCAN single point with independent-particle optics (14 atoms, 5×5×5 k-mesh, 226 empty bands): 35 min on 4 vCPUs (AMD EPYC)."]}}